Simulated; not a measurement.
{"formula": "ScPtIn4", "space_group": "Cmcm", "property": "Bader charges", "method": {"name": "r²SCAN, with Bader's analysis of the density", "program": "our DFT code", "known_error": "In our tests on over 100 crystals, our DFT code's and VASP's mean charges of an element differed by 0.01 e in the median, and by about 0.3 e at most, in perchlorates, where our DFT code's match a calculation with all the electrons."}, "notes": ["Sites are numbered by element in the order of the structure's list, and are given only where an element's atoms differ by 0.05 e or more.", "A Bader charge is not an oxidation state: in a salt it's usually smaller, and in an alloy it also counts how the atoms share the space.", "Our own script averages the atoms' charges, and gives any maximum of the density on a bond between two like atoms of a non-metal or metalloid to those atoms.", "Electrons between the atoms, as in an electride, count as an atom's unless the density has a maximum there.", "The values leave out spin–orbit coupling."], "structure": {"cell": {"a": 4.262, "b": 15.849, "c": 7.924}, "sites": [["Sc", "4c", 0, 0.365, 0.25], ["Pt", "4c", 0, 0.7361, 0.25], ["In", "4a", 0, 0, 0], ["In", "4c", 0, 0.5594, 0.25], ["In", "8f", 0, 0.1805, 0.0501]], "relaxed_in": "r²SCAN", "starting_structure": "a calculated one from the Alexandria database"}, "values": {"mean_charges_e": {"Sc": 1.54, "Pt": -1.66, "In": 0.03}, "charges_of_unlike_sites_e": {"In1": -0.28, "In2": -0.12, "In3": 0.26}, "mean_basin_volumes_Å3": {"Sc": 14.0, "Pt": 25.6, "In": 23.6}}, "ground_state": {"method": "r²SCAN", "program": "our DFT code", "energy_above_hull_meV_per_atom": 78, "magnetic_order": "none"}, "run_times": {"this_property": ["Our DFT code, r²SCAN single point with Bader charges (12 atoms, 400 k-points): 19 s on 16 vCPUs (Intel Xeon)."]}}